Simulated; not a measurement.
{"formula": "HfSiSe", "space_group": "P4/nmm", "property": "electron–phonon coupling and superconductivity", "method": {"name": "Harmonic phonons and their coupling to the electrons by linear response in PBEsol, with spin–orbit coupling, and then the isotropic Eliashberg equations, with an assumed μ* of 0.13, the conventional value (arXiv:cond-mat/9604124), which we take at the phonons' root mean square energy", "program": "dft", "known_error": "In our tests on 11 heavy superconductors it gave 0.4 to 3.4 times the measured transition temperatures, and typically 0.8 times."}, "notes": ["The mesh of phonons stands for a supercell 13 Å wide. The electrons' smearing of 0.4 eV, with which the phonons were calculated, can hide a weak charge-density wave. For the sums over the Fermi surface, the phonons and their coupling were interpolated onto a much denser mesh.", "A transition temperature of zero means that none was found down to 0.1 K.", "It's in PBEsol since the DFT code's linear response in r²SCAN doesn't take spin–orbit coupling."], "caution": "Some of these results are doubtful; see the notes after them.", "structure": {"origin_choice": 2, "cell": {"a": 3.528, "c": 9.292}, "sites": [["Hf", "2c", 0.25, 0.25, 0.2292], ["Si", "2a", 0.75, 0.25, 0], ["Se", "2c", 0.25, 0.25, 0.6479]], "relaxed_in": "r²SCAN", "starting_structure": "a measured one from the Crystallography Open Database"}, "values": {"electron_phonon_coupling_lambda": 0.14, "lambda_by_the_element_that_moves": {"Hf": 0.05, "Si": 0.05, "Se": 0.04}, "three_lowest_branches_share_of_lambda_percent": 21, "most_strongly_coupled_share_of_the_zone_that_gives_half_of_lambda_percent": 30, "superconducting_temperature_K": 0.0, "superconducting_temperature_at_other_mu_star_K": {"0.10": 0, "0.16": 0}, "superconducting_temperature_anisotropic_K": 0.0, "sommerfeld_coefficient_with_phonon_enhancement_mJ_per_K2_per_mol_of_formula_units": 1.1, "states_of_both_spins_at_fermi_level_per_eV_per_atom": 0.14, "plasma_energy_eV": 2.5, "root_mean_square_fermi_speed_1e6_m_per_s": 0.55, "coupling_weighted_logarithmic_mean_phonon_energy_meV": 21, "coupling_weighted_root_mean_square_phonon_energy_meV": 27, "lambda_times_mean_square_phonon_energy_meV2": 110, "phonon_energy_below_which_half_of_lambda_lies_meV": 21, "highest_phonon_energy_meV": 49}, "ground_state": {"method": "r²SCAN", "program": "dft", "energy_above_hull_meV_per_atom": 0, "magnetic_order": "none"}, "notes_on_the_results": {"notes": ["The values aren't for the structure given, but for the one to which it relaxes again in PBEsol without spin–orbit coupling, where its volume is 8.6% smaller, its cell's proportions change by 14% and its atoms move by up to 0.25 Å.", "The density of states is averaged over much less than 0.1 eV, and a mean over that range differs from it.", "With an eighth of the points on the mesh for the Fermi surface, λ comes out within 1%. The density of states on the mesh for the Fermi surface is 9% below the converged one, so λ is probably about as much too low. The figure that is given for the states at the Fermi level is the converged one, and not the mesh's. There were 2 runs, in which the phonons' mesh, the k-points and the Fermi surface's mesh stood for supercells of the following widths. At 13, 39 and 105 Å, the Fermi surface wasn't well resolved, and λ was 0.14. The run at 13, 39 and 157 Å gave this result. The phonons' own mesh wasn't refined. At q = (0, 0, 0.5), q = (0.5, 0, 0.5) and q = (0.5, 0.5, 0.5) in the reciprocal axes of the cell that is given, where a distortion would double the primitive cell, the phonons are merely interpolated, so an instability there could be missed.", "In PBEsol the crystal relaxed again to a c axis 11% shorter than the ground state's. So a difference from a value for the structure given may be partly the structure's.", "The remaining notes are on the crystal's structure and ground state.", "Its volume ends 6% larger and its cell's c ends 12% longer than in the measured structure from which it began, which is beyond the usual error."]}, "run_times": {"this_property": ["PBEsol single point, 2 runs (6 atoms): 4 s (100 k-points) and 8 s (784 k-points) on 4 vCPUs (AMD EPYC).", "PBEsol relaxation, 2 runs (6 atoms): 11 s (384 k-points, 7 steps) and 14 s (324 k-points, 10 steps) on 4 vCPUs (AMD EPYC).", "PBEsol+SOC DFPT electron–phonon coupling with its ground state, Boltzmann resistivity and Eliashberg equations, 2 runs (6 atoms, 432 k-points, 16-point q-mesh): 70 min (8,192-point fine k- and q-mesh) and 87 min (27,648-point fine k- and q-mesh) on 60 vCPUs (Intel Xeon).", "Together these used 157 vCPU-hours."]}}